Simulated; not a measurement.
{"formula": "PbS", "space_group": "Fm-3m", "property": "surface energy and band edges", "of": {"face": "(1 0 0)", "termination": "PbS, with PbS at 2.97 Å beneath it as cut"}, "method": {"name": "r²SCAN+rVV10 on a slab, with HSE06 for the band edges that are marked so", "program": "dft", "known_error": "In our tests on ten faces, ionisation energies were on average 0.4 eV off in HSE06 and 0.8 in r²SCAN, and up to 1.1 and 1.7 too low (MgO), and seven faces' affinities 0.3 and 0.4 eV off on average, and up to 0.9 and 1.2; the surface energy is untested."}, "notes": ["The cut breaks 11.3 Pb–S (2.97 Å) bonds per nm², for the two new faces together.", "The slab is bare and stoichiometric. A learned potential (PET-OMat) chose its cut and starting positions, from which r²SCAN+rVV10 relaxed it, with its middle held. A reconstruction may have been missed.", "The remaining notes are on the crystal's structure and ground state.", "The ground state's two gaps alone don't show whether spin–orbit coupling has inverted the bands.", "Without spin–orbit coupling, the gap in r²SCAN+rVV10 of a compound of Pb, Bi or Po can be far wider than the real one, as it is in PbTe and Bi₂Te₃.", "With spin–orbit coupling a gap in r²SCAN+rVV10 is usually too narrow, unless the bands are inverted, so it needn't be nearer the real one than the gap without."], "caution": "Some of these results are doubtful; see the notes after them.", "structure": {"cell": {"a": 5.941}, "sites": [["Pb", "4a", 0, 0, 0], ["S", "4b", 0.5, 0.5, 0.5]], "relaxed_in": "r²SCAN+rVV10", "starting_structure": "a calculated one from the Materials Project", "slab": {"atoms": 14, "thickness_A": 20.8, "surface_cell": {"a": 4.2, "b": 4.2, "gamma": 90.0}}}, "values": {"surface_energy_J_per_m2": 0.38, "ionisation_energy_eV": 4.27, "electron_affinity_eV": 3.69, "ionisation_energy_hse06_eV": 4.36, "electron_affinity_hse06_eV": 3.55, "gap_at_face_eV": 0.58, "tensile_surface_stress_averaged_over_directions_N_per_m": 0.3, "outer_atoms_move_out_from_slab_middle_A": {"Pb": -0.05, "S": -0.09}}, "measured": ["Measured on PbS (Fm-3m): electron affinity 4.6 eV (300 K).", "Measured on PbS (Fm-3m): ionisation energy 5 eV (photoemission threshold)."], "ground_state": {"method": "r²SCAN+rVV10", "program": "dft", "energy_above_hull_meV_per_atom": 0, "magnetic_order": "none"}, "notes_on_the_results": {"notes": ["The values leave out spin–orbit coupling, which takes the crystal's gap from 0.58 to 0.10 eV, and can move both band edges. If it inverts the bands, the real face may have states that cross the gap.", "The remaining notes are on the crystal's structure and ground state.", "The crystal's relaxation began in space group Pnma with 8 atoms in the primitive cell, and ended within 0.03 Å of the higher symmetry of space group Fm-3m."]}, "run_times": {"this_property": ["The learned potential PET-OMat, first guess at the structure, which DFT may not use (2 atoms): 4 s on 4 vCPUs (AMD EPYC).", "The learned potential PET-OMat, screening and relaxations of candidate slabs, 3 runs (at most 128 atoms): from 28 s (1 face) to 49 s (7 faces) on 16 vCPUs (AMD EPYC), summing to 2.0 min.", "r²SCAN+rVV10 relaxation in a fixed cell (10 atoms, 36 k-points, cell with vacuum, 5 steps): 24 s on 4 vCPUs (Intel Xeon).", "r²SCAN+rVV10 relaxation in a fixed cell, 7 runs (cell with vacuum): from 13 s (14 atoms, 36 k-points, 5 steps) to 68 s (64 atoms, 8 k-points, 6 steps) on 16 vCPUs (Intel Xeon), summing to 4.2 min.", "r²SCAN+rVV10 single point, 9 runs: from 7 s (2 atoms, 588 k-points) to 23 s (20 atoms, 12 k-points, cell with vacuum) on 4 vCPUs (Intel Xeon), summing to 2.1 min.", "r²SCAN+rVV10 single point, 7 runs (cell with vacuum): from 15 s (24 atoms, 25 k-points) to 76 s (48 atoms, 15 k-points) on 16 vCPUs (Intel Xeon), summing to 3.9 min.", "r²SCAN+rVV10 single point with band energies, 4 runs (cell with vacuum): from 13 s (14 atoms, 49 k-points, bands at 23 k-points) to 1.8 min (64 atoms, 15 k-points, bands at 18 k-points) on 16 vCPUs (Intel Xeon), summing to 4.1 min.", "r²SCAN+rVV10 single point with band energies (2 atoms, 7×7×7 k-mesh, bands at 1 k-point): 4 s on 4 vCPUs (Intel Xeon).", "HSE06 single point with band energies (2 atoms, 7×7×7 k-mesh, bands at 1 k-point): 11 s on 16 vCPUs (AMD EPYC).", "HSE06 single point, 4 runs (cell with vacuum): from 12 s (10 atoms, 16 k-points) to 4.1 min (48 atoms, 6 k-points) on 16 vCPUs (Intel Xeon), summing to 6.9 min.", "Together these used 5.8 vCPU-hours.", "These runs were for 4 cuts of its faces together."]}}